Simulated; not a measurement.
{"formula": "CaRh2IrC", "space_group": "P4/mmm", "property": "magnetic moments under pressure", "method": {"name": "r²SCAN, from cells of slightly less and more volume with the shape and atoms relaxed, at 0 K", "program": "dft", "known_error": "In our tests of r²SCAN on three strongly magnetic metals, the net moment's fall with pressure was within 12% of the measured one in two of them, but three times too small in YFe₂, and in 29 crystals whose d ln m/d ln V was 1 or more, another meta-GGA found no magnetic order in half, and typically differed by a factor of two in the rest."}, "notes": ["The values leave out spin–orbit coupling."], "caution": "The crystal's structure or ground state is in some doubt; see the notes after the results.", "values": {"log_moment_slope_with_log_volume": null, "hydrostatic_bulk_modulus_GPa": 197}, "structure": {"cell": {"a": 4.185, "c": 4.061}, "sites": [["Ca", "1a", 0, 0, 0], ["Rh", "2e", 0, 0.5, 0.5], ["Ir", "1c", 0.5, 0.5, 0], ["C", "1d", 0.5, 0.5, 0.5]], "relaxed_in": "r²SCAN", "starting_structure": "a calculated one from the Alexandria database"}, "ground_state": {"method": "r²SCAN", "program": "dft", "energy_above_hull_meV_per_atom": 84, "magnetic_order": "ferromagnetic", "kind_of_order_is_decided_in_this_method": false}, "notes_on_the_results": {"notes": ["With 2% less and more volume (steps of 0.02 in ln V), and the shape and atoms relaxed, in the same magnetic order, the pressure changes by +4.14 and −3.76 GPa, which is a bulk modulus of 197 GPa. Each 1% of volume changes a by 0.39% and c by 0.23%.", "The moments are lost when squeezed, so no slope is given. From the squeezed cell to the stretched one, the integral of the spin density's size is 0.000, 0.051 and 0.077 μB per atom.", "The remaining notes are on the crystal's structure and ground state.", "The magnetic order is undecided, since the lowest states are too close to rank with confidence. DFT often gives a metal weak moments that the real one lacks, so this one's may not be real."]}, "run_times": {"this_property": ["r²SCAN relaxation in a fixed cell, 6 runs (5 atoms, 1,152 k-points, spin-polarised, 1 step): 4 to 7 s each on 16 vCPUs (AMD EPYC), summing to 33 s."]}}